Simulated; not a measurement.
{"formula": "BaMoO4", "space_group": "I4_1/a", "property": "the gap and the moments in a hybrid functional", "method": {"name": "a hybrid functional, starting from the crystal as relaxed in r²SCAN", "program": "dft", "settings": {"hybrid": "PBE0"}, "run_in": "PBE0", "as_run": ["The DFT code calculated the crystal as relaxed in r²SCAN, with no atom moved, in PBE0, which has 25% exact exchange at every range, with the rest of exchange and correlation from PBE."], "in_general": "Bands and any moments are made self-consistent in the hybrid from the ground state's magnetic order, with atoms held and without spin–orbit coupling. The less a crystal screens, the more exact exchange it needs. In our tests against 125 nonmagnetic solids' measured gaps, HSE06 was mostly nearer where PBE0 gave under 5 eV, which averaged 0.5 too wide. PBE0 was nearer above. Beyond 6.5 eV both fell short. The DFT code gives the levels and the moments, and our own scripts find the band edges among them."}, "notes": ["The DFT code calculated the crystal as relaxed in r²SCAN, with no atom moved, in PBE0, which has 25% exact exchange at every range, with the rest of exchange and correlation from PBE."], "structure": {"origin_choice": 2, "cell": {"a": 5.615, "c": 12.761}, "sites": [["Ba", "4a", 0, 0.25, 0.125], ["Mo", "4b", 0, 0.25, 0.625], ["O", "16f", 0.1209, 0.0177, 0.7025]], "relaxed_in": "r²SCAN", "starting_structure": "a measured one from the Crystallography Open Database"}, "values": {"band_gap_by_PBE0_in_eV": 6.36}, "notes_on_the_results": {"notes": ["Band gap (PBE0): 6.36 eV, direct, at Γ. r²SCAN's own gap is 4.51 eV, and direct."]}, "run_times": {"this_calculation": ["PBE0 single point with band energies (12 atoms, 32 k-points, bands at 3 k-points): 31 s on 16 vCPUs (Intel Xeon)."]}}